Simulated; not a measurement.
{"formula": "PbHg2S2I2", "space_group": "P4/mbm", "property": "Bader charges", "method": {"name": "r²SCAN+rVV10, with Bader's analysis of the density", "program": "our DFT code", "known_error": "In our tests on over 100 crystals, our DFT code's and VASP's mean charges of an element differed by 0.01 e in the median, and by about 0.3 e at most, in perchlorates, where our DFT code's match a calculation with all the electrons."}, "notes": ["Sites are numbered by element in the order of the structure's list, and are given only where an element's atoms differ by 0.05 e or more.", "A Bader charge is not an oxidation state: in a salt it's usually smaller, and in an alloy it also counts how the atoms share the space.", "Our own script averages the atoms' charges, and gives any maximum of the density on a bond between two like atoms of a non-metal or metalloid to those atoms.", "The values leave out spin–orbit coupling.", "The remaining notes are on the crystal's structure and ground state.", "Without spin–orbit coupling, the gap in r²SCAN+rVV10 of a compound of Pb, Bi or Po can be far wider than the real one, as it is in PbTe and Bi₂Te₃.", "With spin–orbit coupling a gap in r²SCAN+rVV10 is usually too narrow, so it needn't be nearer the real one than the gap without."], "caution": "The crystal's structure or ground state is in some doubt; see the notes after the results.", "structure": {"cell": {"a": 13.591, "c": 4.593}, "sites": [["Pb", "4g", 0.1339, 0.6339, 0], ["Hg", "8j", 0.0873, 0.1677, 0.5], ["S", "8j", 0.0743, 0.7627, 0.5], ["I", "2a", 0, 0, 0], ["I", "2c", 0, 0.5, 0.5], ["I", "4g", 0.3086, 0.8086, 0]], "relaxed_in": "r²SCAN+rVV10", "starting_structure": "a calculated one from the Materials Project"}, "values": {"mean_charges_e": {"Pb": 1.13, "Hg": 0.57, "S": -0.63, "I": -0.5}, "charges_of_unlike_sites_e": {"I1": -0.51, "I2": -0.56, "I3": -0.48}, "mean_basin_volumes_Å3": {"Pb": 26.3, "Hg": 24.0, "S": 25.8, "I": 43.1}}, "ground_state": {"method": "r²SCAN+rVV10", "program": "our DFT code", "energy_above_hull_meV_per_atom": 0, "magnetic_order": "none"}, "notes_on_the_results": {"notes": ["The remaining notes are on the crystal's structure and ground state.", "The ground state's band edges weren't searched for again with spin–orbit coupling, so its gap with that may be too wide."]}, "run_times": {"this_property": ["Our DFT code, r²SCAN+rVV10 single point with Bader charges (28 atoms, 72 k-points): 17 s on 16 vCPUs (AMD EPYC)."]}}